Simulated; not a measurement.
{"formula": "Ca4Au5Zn2", "space_group": "P2/m", "property": "electric field gradients and quadrupole couplings", "method": {"name": "r²SCAN", "program": "dft", "known_error": "These runs use's own PAW data, which differ from the ground state's."}, "notes": ["The gradients are for atoms at rest. Vzz is the tensor's principal value of largest size. A coupling is the size of eQVzz/h, for the isotope's tabulated quadrupole moment Q (Stone, IAEA, INDC(NDS)-0833, 2021). A site's number counts its element's sites in the structure's order.", "Spin–orbit coupling is left out, which can move the gradients at and beside Au. In our tests it moved some heavy elements' by next to nothing, and Bi's in Bi₂Se₃ by over half."], "caution": "Some of these results are doubtful; see the notes after them.", "structure": {"cell": {"a": 7.399, "b": 4.01, "c": 8.441, "beta": 90.99}, "sites": [["Ca", "2m", 0.2248, 0, 0.372], ["Ca", "2m", 0.2735, 0, 0.8742], ["Au", "1b", 0, 0.5, 0], ["Au", "2n", 0.0853, 0.5, 0.6515], ["Au", "2n", 0.3701, 0.5, 0.1279], ["Zn", "2n", 0.4272, 0.5, 0.6271]], "relaxed_in": "r²SCAN", "starting_structure": "a calculated one from the Alexandria database"}, "values": {"sites": {"Ca1": {"Vzz_1e21_V_per_m2": 1.52, "asymmetry": 0.15, "isotope": "43Ca", "quadrupole_coupling_size_MHz": 1.5, "highest_NQR_line_MHz": 0.321}, "Ca2": {"Vzz_1e21_V_per_m2": -1.76, "asymmetry": 0.69, "isotope": "43Ca", "quadrupole_coupling_size_MHz": 1.74, "highest_NQR_line_MHz": 0.353}, "Au1": {"Vzz_1e21_V_per_m2": 28.7, "asymmetry": 0.61, "Vzz_axis": "along b", "isotope": "197Au", "quadrupole_coupling_size_MHz": 379, "highest_NQR_line_MHz": 201}, "Au2": {"Vzz_1e21_V_per_m2": 24.0, "asymmetry": 0.6, "Vzz_axis": "along b", "isotope": "197Au", "quadrupole_coupling_size_MHz": 317, "highest_NQR_line_MHz": 168}, "Au3": {"Vzz_1e21_V_per_m2": 23.9, "asymmetry": 0.72, "Vzz_axis": "along b", "isotope": "197Au", "quadrupole_coupling_size_MHz": 316, "highest_NQR_line_MHz": 171}, "Zn": {"Vzz_1e21_V_per_m2": 5.78, "asymmetry": 0.21, "isotope": "67Zn", "quadrupole_coupling_size_MHz": 17.1, "highest_NQR_line_MHz": 5.07}}}, "ground_state": {"method": "r²SCAN", "program": "dft", "energy_above_hull_meV_per_atom": 70, "magnetic_order": "none"}, "notes_on_the_results": {"notes": ["By Löwdin's projections in the DFT code, Au1's d orbitals hold 9.73 electrons, and dxy + dx²−y² − (dxz + dyz)/2 − dz² is −0.03, with z along the axis of Vzz; Au2's d orbitals hold 9.72 electrons, and dxy + dx²−y² − (dxz + dyz)/2 − dz² is −0.01, with z along the axis of Vzz; Au3's d orbitals hold 9.73 electrons, and dxy + dx²−y² − (dxz + dyz)/2 − dz² is −0.01, with z along the axis of Vzz. These counts move charge from anions to cations, so they compare only between sites with like neighbours, and to about 0.03 electron. A positive imbalance makes Vzz more positive, but uneven p orbitals, which aren't counted, often outweigh it.", "The gradient at Au1, Au2 and Au3 is less sure than the known error says. Those of linear gold(I) were 11 to 38% too small, and those of square-planar gold(III) up to 1.9 mm/s off, most of all where the measured one is near zero.", "At Ca1, Ca2 and Zn, a coarser mesh of k-points may change the gradient by up to a quarter, or by 0.04 × 10²¹ V/m² where it is small."]}, "run_times": {"this_property": ["r²SCAN single point with electric field gradients (11 atoms, 756 k-points): 1.7 min on 4 vCPUs (Intel Xeon).", "r²SCAN single point with electric field gradients on a coarser k-mesh as a check (11 atoms, 360 k-points): 2.0 min on 4 vCPUs (Intel Xeon).", "r²SCAN single point (11 atoms, 360 k-points): 16 s on 16 vCPUs (AMD EPYC).", "Together these used 19 vCPU-minutes."]}}